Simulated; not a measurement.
{"formula": "CsZnMoF6", "space_group": "Imma", "property": "refractive index and optical absorption", "method": {"name": "r²SCAN+U by independent particles, moved to HSE06's gap, without excitons, local fields, phonons or spin–orbit coupling", "program": "dft", "known_error": "We have no test on magnets, and in our tests on 54 other crystals with direct gaps over 1.2 eV, it missed the refractive index measured below the gap by 3% on average."}, "notes": ["In a magnet one shift for all transitions is crude, and those within an ion's own shell, which colour many such crystals, are missing.", "The onsets share the error of HSE06's gap. In our one test on a magnet of a 4d or 5d metal HSE06's gap was about 2 eV wider than the measured one, and in 44 magnetic insulators of 3d metals it missed by 0.7 eV on average.", "The remaining notes are on the crystal's structure and ground state.", "The gap in r²SCAN+U may be too narrow, but a U on Mo or W can also open a gap in a crystal that is really a metal.", "r²SCAN+U can choose the wrong magnetic order, or give one to a crystal that really has none."], "caution": "The crystal's structure or ground state is in some doubt; see the notes after the results.", "structure": {"cell": {"a": 7.459, "b": 7.606, "c": 10.726}, "sites": [["Cs", "4e", 0, 0.25, 0.5964], ["Zn", "4c", 0.25, 0.25, 0.25], ["Mo", "4a", 0, 0, 0], ["F", "4e", 0, 0.25, 0.3057], ["F", "4e", 0, 0.25, 0.9198], ["F", "16j", 0.206, 0.0574, 0.1199]], "relaxed_in": "r²SCAN+U (U = 2.7 eV on Mo)", "starting_structure": "a calculated one from the Alexandria database"}, "values": {"refractive_index_at_long_wavelengths": 1.55, "electronic_permittivity": 2.4, "refractive_index_at_589_nm": 1.56, "refractive_index_at_589_nm_by_polarisation": {"along a": 1.57, "along b": 1.55, "along c": 1.56}, "birefringence_at_long_wavelengths": 0.018, "birefringence_at_589_nm": 0.018, "abbe_number": 58, "onset_of_direct_absorption_at_1_per_μm_eV": 4.96, "onset_above_band_gap_eV": 1.03, "onset_of_direct_absorption_at_10_per_μm_eV": 7.38, "direct_absorption_at_589_nm_per_μm": 0, "efficiency_of_an_ideal_solar_cell_0.5_μm_thick_by_direct_absorption_percent": 0.0}, "ground_state": {"method": "r²SCAN+U", "program": "dft", "energy_above_hull_meV_per_atom": 0, "magnetic_order": "ferromagnetic", "kind_of_order_is_decided_in_this_method": false}, "notes_on_the_results": {"notes": ["Every transition is moved up by 0.13 eV, which makes the least direct gap 4.08 eV, as in HSE06. The band gap in HSE06 is 3.93 eV, and without a phonon or the flip of a spin nothing is absorbed between the two.", "The transition across r²SCAN+U's least direct gap, at Γ, is forbidden or nearly so: its Kane energy 2|p|²/m is under 0.01 eV. No transition at that point up to 3.0 eV higher has a mean Kane energy of 1 eV.", "Direct absorption that is under 1 per μm, but can still matter in a thick piece, begins at the least direct gap of 4.08 eV.", "Some polarisation reaches 1 per μm at 4.71 eV, and at 6.48 eV all of them do, a spread of 1.76 eV. By axis, it is first reached at 5.63 eV along a, 4.71 eV along b and 6.48 eV along c. In between, the strongest absorption falls back to 1.1 per μm, at 6.47 eV.", "Up to 11 eV, the mean ε₂, smoothed by 0.1 eV, has peaks of 2.0 at 8.7 eV and 2.0 at 10.0 eV.", "The remaining notes are on the crystal's structure and ground state.", "The magnetic order is undecided, since the lowest states are too close to rank with confidence.", "The gap depends on the order: in r²SCAN+U and on the same k-points, another state, with opposed spins and no net moment, has a gap that is 0.11 eV wider."]}, "run_times": {"this_property": ["HSE06 single point with band energies (18 atoms, 16 k-points, bands at 3 k-points, spin-polarised): 19 s on 16 vCPUs (AMD EPYC).", "PBEsol+U single point (18 atoms, 2×2×2 k-mesh, spin-polarised): 18 s on 4 vCPUs (Intel Xeon).", "HSE06 single point (18 atoms, 16 k-points, spin-polarised): 14 s on 16 vCPUs (AMD EPYC).", "r²SCAN+U single point with independent-particle optics (18 atoms, 128 k-points, 152 bands, k·p interpolation between the k-points, spin-polarised): 42 s on 16 vCPUs (AMD EPYC).", "r²SCAN+U single point with independent-particle optics (18 atoms, 128 k-points, 1 k-point for the optics, 44 empty bands, spin-polarised): 32 s on 16 vCPUs (AMD EPYC).", "Together these used 30 vCPU-minutes."]}}